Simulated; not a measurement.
{"formula": "FeP4", "space_group": "P2_1/c", "property": "relaxed structure and ground state", "method": {"name": "r²SCANh", "program": "dft", "in_general": "The crystal is relaxed with density functional theory in a plane-wave PAW code, using r²SCANh, a hybrid of r²SCAN with a tenth of exact exchange, with spin. DFT starts from a learned potential's guess (PET-MAD or PET-OMat) where that lies near the starting structure, and from the starting structure too where the guess goes far. A few collinear magnetic orders are tried wherever a moment survives, and the relaxation keeps the starting symmetry unless such an order lowers it. All this is at 0 K, for perfectly ordered crystals, without zero-point energy, spin–orbit coupling, a Hubbard U or long-range dispersion forces. Here r²SCAN relaxes each crystal first and searches its magnetic orders. r²SCANh then relaxes it again on a coarser k-mesh, and its energy is corrected to the usual mesh by the change that r²SCAN shows between the two. That leaves an error of about 2 meV per atom in an insulator, and up to 20 in a metal. Where both functionals give a crystal no moments and a gap of over 0.15 eV, and r²SCAN shows that the coarser mesh displaces its structure, that is corrected in the same way.", "caveats": ["If this gap lies between the filled and the empty d levels of Fe, a hybrid may overstate it, since in pyrite HSE06 sets such levels over 1 eV farther apart than GW does (Zhang and Jiang, 2021, Front. Chem. 9, 747972)."]}, "structure": {"cell": {"a": 4.611, "b": 13.602, "c": 6.983, "beta": 101.56}, "sites": [["Fe", "2a", 0, 0, 0], ["Fe", "4e", 0.1426, 0.1693, 0.381], ["P", "4e", 0.0734, 0.7252, 0.8641], ["P", "4e", 0.197, 0.5533, 0.2505], ["P", "4e", 0.2639, 0.6132, 0.6956], ["P", "4e", 0.3466, 0.1072, 0.1466], ["P", "4e", 0.3693, 0.0558, 0.5708], ["P", "4e", 0.4935, 0.219, 0.9685]], "relaxed_in": "r²SCANh", "starting_structure": "a calculated one from the Materials Project", "before_relaxation": {"space_group": "P2_1/c", "cell": {"a": 4.608, "b": 13.618, "c": 6.985, "beta": 101.53}, "sites": [["Fe", "2a", 0, 0, 0], ["Fe", "4e", 0.1422, 0.1695, 0.3813], ["P", "4e", 0.0733, 0.7249, 0.8643], ["P", "4e", 0.1967, 0.5535, 0.2505], ["P", "4e", 0.264, 0.613, 0.6954], ["P", "4e", 0.3458, 0.1073, 0.1465], ["P", "4e", 0.3687, 0.0559, 0.5707], ["P", "4e", 0.4926, 0.2193, 0.9687]]}}, "values": {"volume_Å3_per_atom": 14.3, "density_g_per_cm3": 4.17, "formation_energy_eV_per_atom": -0.296, "band_gap_eV": 1.97, "least_direct_gap_eV": 2.0, "magnetic_order": "none"}, "notes_on_the_results": {"notes": ["Relaxed FeP₄: space group P2_1/c, 30 atoms in the primitive cell, 14.30 Å³ per atom, 4.17 g/cm³", "Neighbours: Fe1 and Fe2 have 6 P at 2.16 to 2.33 Å [FeP₆ octahedron, angles 78 to 102°]. P1, P2 and P4 have 2 P at 2.16 to 2.23 Å and 2 Fe at 2.21 to 2.33 Å. P3, P5 and P6 have 3 P at 2.16 to 2.28 Å and 1 Fe at 2.16 to 2.25 Å. The shortest Fe–Fe distance is 3.48 Å.", "Formation energy: −0.296 eV per atom, from ferromagnetic bcc Fe (space group Im-3m) and black P (space group Cmce; measured enthalpies usually start from red P or else from white P, which lies higher).", "Magnetism: no moments. No lower state with moments came from a search in r²SCAN, or from a start with high spins in r²SCANh.", "r²SCAN had relaxed the crystal to 14.38 Å³ per atom.", "Band gap (r²SCANh): 1.97 eV, indirect, from the zone-boundary point k = (0.5, 0, 0) to a point near k = (0.24, 0, −0.3). The least direct gap is 2.00 eV, at a point near k = (0.23, 0, −0.34). If this gap lies between the filled and the empty d levels of Fe, a hybrid may overstate it, since in pyrite HSE06 sets such levels over 1 eV farther apart than GW does (Zhang and Jiang, 2021, Front. Chem. 9, 747972). On this structure r²SCAN's gap is 1.23 eV, from a point near k = (0.18, 0, −0.41) to a point near k = (0.24, 0, −0.3), and its least direct gap is 1.26 eV. Here k is in the reciprocal axes of the conventional cell."]}, "run_times": {"this_calculation": ["The learned potential PET-OMat, first guess at the structure, which DFT may not use (30 atoms): 12 s on 4 vCPUs (AMD EPYC).", "r²SCAN single point, 3 runs (30 atoms): from 9 s (108 k-points) to 10 s (20 k-points, spin-polarised) on 16 vCPUs (AMD EPYC), summing to 28 s.", "r²SCAN single point (30 atoms, 12 k-points): 7 s on 4 vCPUs (AMD EPYC).", "r²SCAN relaxation (30 atoms, 20 k-points, 6 steps): 10 s on 16 vCPUs (AMD EPYC).", "r²SCANh single point, 2 runs (30 atoms, 12 k-points): 45 s (spin-polarised) and 46 s on 16 vCPUs.", "r²SCANh single point (30 atoms, 12 k-points, spin-polarised): 11 min on 16 vCPUs (Intel Xeon).", "r²SCANh relaxation (30 atoms, 12 k-points, 5 steps): 36 s on 16 vCPUs (AMD EPYC).", "r²SCAN single point with band energies, 4 runs (30 atoms, 20 k-points): from 8 s (bands at 14 k-points) to 37 s (bands at 85 k-points) on 16 vCPUs, summing to 68 s.", "r²SCANh single point with band energies (30 atoms, 36 k-points, bands at 6 k-points): 29 s on 32 vCPUs (AMD EPYC).", "Together these used 4.3 vCPU-hours."]}}